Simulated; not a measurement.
{"formula": "TiIrCuGa", "space_group": "F-43m", "property": "Bader charges", "method": {"name": "r²SCAN, with Bader's analysis of the density", "program": "our DFT code", "known_error": "In our tests on over 100 crystals, our DFT code's and VASP's mean charges of an element differed by 0.01 e in the median, and by about 0.3 e at most, in perchlorates, where our DFT code's match a calculation with all the electrons."}, "notes": ["A Bader charge is not an oxidation state: in a salt it's usually smaller, and in an alloy it also counts how the atoms share the space.", "Our own script averages the atoms' charges, and gives any maximum of the density on a bond between two like atoms of a non-metal or metalloid to those atoms.", "Electrons between the atoms, as in an electride, count as an atom's unless the density has a maximum there.", "The values leave out spin–orbit coupling."], "values": {"mean_charges_e": {"Ti": 1.49, "Ir": -1.69, "Cu": -0.16, "Ga": 0.37}, "mean_basin_volumes_Å3": {"Ti": 9.3, "Ir": 21.6, "Cu": 12.6, "Ga": 12.3}}, "structure": {"cell": {"a": 6.067}, "sites": [["Ti", "4a", 0, 0, 0], ["Ir", "4c", 0.25, 0.25, 0.25], ["Cu", "4d", 0.75, 0.75, 0.75], ["Ga", "4b", 0.5, 0.5, 0.5]], "relaxed_in": "r²SCAN", "starting_structure": "a calculated one from the Open Quantum Materials Database"}, "ground_state": {"method": "r²SCAN", "program": "our DFT code", "energy_above_hull_meV_per_atom": 89, "magnetic_order": "none"}, "run_times": {"this_property": ["Our DFT code, r²SCAN single point with Bader charges (4 atoms, 16×16×16 k-mesh): 36 s on 4 vCPUs (Intel Xeon)."]}}